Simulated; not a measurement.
{"material": "amorphous Si₅₀N₃₄H₁₆ at 2.310 g/cm³", "nominal_atomic_percent": {"H": 16.0, "N": 34.0, "Si": 50.0}, "how_its_cells_were_made": "Learned potentials (NEPs) cooled 6 melts of about 112 atoms (starting temperature 3200 to 3800 K) at 7 to 34 K/ps, at the stated density. Of several coolings of each, the amorphous one of lowest energy was annealed by the learned potential PET-MAD. The amorphous ones were 6 from NEP89. VASP, in r²SCAN+rVV10 without spin, then relaxed each glass's atoms at 0 K. Springs hindered gas molecules from forming while it was hot. The density is an input. So fast a quench leaves far more dangling bonds than a real film has, and the composition may really crystallise or unmix.", "cell": "Number 3 of 6. One cell's values scatter about the glass's.", "atoms_in_the_cell": {"H": 18, "N": 38, "Si": 56}, "structure": {"method": "A learned potential's quench, last relaxed in r²SCAN+rVV10 by our DFT code.", "cubic_cell_side_angstrom": 11.513, "positions_angstrom": {"H": [[6.79, 0.27, 0.05], [5.25, 2.51, 4.75], [2.51, 4.29, 10.15], [8.81, 11.34, 0.14], [4.22, 5.9, 9.22], [9.58, 3.16, 2.33], [2.6, 8.08, 1.47], [3.94, 0.28, 1.29], [2.35, 1.86, 9.78], [3.18, 3.83, 8.32], [6.49, 11.31, 1.81], [5.75, 2.23, 1.0], [4.67, 7.49, 9.37], [9.64, 2.07, 0.33], [6.75, 7.04, 6.27], [7.66, 8.71, 9.83], [7.0, 11.02, 5.01], [1.48, 7.48, 9.15]], "N": [[7.49, 4.31, 1.25], [11.04, 5.04, 8.74], [5.08, 4.45, 11.46], [8.82, 7.44, 3.85], [10.93, 0.62, 10.14], [9.51, 0.41, 2.59], [9.49, 2.68, 8.72], [10.28, 0.32, 7.32], [9.09, 1.9, 5.09], [4.46, 6.64, 9.88], [11.35, 2.7, 6.73], [7.19, 6.34, 10.84], [0.99, 3.78, 2.45], [8.18, 0.27, 9.25], [6.27, 6.26, 3.5], [0.38, 1.24, 1.47], [0.06, 5.73, 0.12], [7.13, 2.56, 10.46], [0.05, 0.97, 4.56], [9.24, 6.71, 1.13], [7.2, 4.26, 8.27], [7.27, 6.21, 6.01], [9.34, 4.51, 6.58], [8.61, 6.67, 8.28], [0.31, 3.14, 10.88], [2.5, 1.36, 3.24], [9.19, 4.5, 10.65], [8.31, 4.53, 4.08], [4.67, 3.91, 2.7], [7.52, 11.07, 4.14], [7.24, 2.22, 3.07], [2.82, 2.76, 0.73], [2.74, 5.46, 1.1], [5.69, 9.11, 2.98], [9.96, 7.36, 10.11], [3.69, 6.56, 3.37], [8.3, 9.48, 1.91], [5.06, 7.04, 1.06]], "Si": [[1.9, 8.22, 7.9], [1.06, 5.32, 1.49], [0.63, 4.34, 4.01], [2.04, 3.0, 10.67], [4.85, 5.33, 3.77], [10.93, 4.58, 10.46], [8.2, 3.53, 9.52], [6.02, 0.92, 7.03], [6.11, 7.52, 2.35], [2.51, 7.04, 4.55], [10.53, 1.37, 5.93], [0.09, 10.54, 9.83], [6.46, 3.32, 6.9], [8.2, 7.34, 9.8], [5.71, 9.31, 7.87], [7.61, 10.77, 7.88], [7.74, 6.13, 4.37], [6.96, 10.24, 2.72], [9.37, 10.67, 1.31], [0.46, 6.49, 3.5], [2.51, 10.9, 6.17], [5.47, 2.4, 3.26], [2.23, 9.36, 4.35], [10.41, 3.77, 7.7], [11.2, 8.2, 6.82], [1.71, 2.25, 1.96], [5.48, 6.14, 11.14], [3.85, 4.12, 1.13], [4.83, 10.64, 6.06], [8.33, 5.46, 0.29], [11.2, 0.4, 2.93], [8.41, 3.49, 5.48], [2.3, 10.52, 8.52], [9.74, 1.0, 8.89], [4.43, 10.01, 3.84], [10.44, 7.99, 4.34], [1.3, 3.16, 5.91], [8.2, 3.6, 2.64], [8.05, 5.45, 7.31], [3.28, 6.67, 6.71], [10.08, 10.1, 7.75], [3.46, 6.9, 1.69], [6.37, 3.36, 0.28], [1.79, 1.18, 4.84], [10.34, 6.69, 8.53], [11.36, 9.42, 0.65], [10.62, 7.21, 0.18], [0.31, 9.67, 3.0], [8.33, 1.02, 3.75], [4.75, 4.76, 6.04], [6.84, 0.83, 10.21], [8.35, 7.79, 2.17], [11.02, 1.72, 11.5], [2.72, 4.46, 7.06], [5.0, 11.37, 8.88], [4.05, 0.59, 2.75]]}}, "density": {"method": "It's an input.", "g_per_cm3": 2.31}, "pressure": {"method": "The static pressure at that density, in r²SCAN+rVV10 by our DFT code.", "known_error": "It was within 1.5 GPa of VASP's in 19 films. It depends on the quench, and isn't a prediction of a deposited film's stress.", "gpa": -1.5}, "thermal_conductivity": {"method": "Calculated by the harmonic theory of Allen and Feldman, in r²SCAN+rVV10 without spin, by our plane-wave PAW DFT code. That relaxed the cell's atoms again at its volume, to 0.003 eV/Å, and found its force constants by perturbation theory, at 500 eV and the k-point (¼, ¼, ¼). They were interpolated to 4×4×4 wavevectors, with the long-ranged forces of the Born charges. A mode's diffusivity sums its couplings to the others by the heat flux, and we gave that sum's delta function a Gaussian's standard deviation of 1.5 meV, which is four spacings of the lower half of the modes. The modes have Bose–Einstein statistics, and the structure is frozen at every temperature. Anharmonicity, the long free paths of sound waves, any electrons' heat and a film's interfaces are left out.", "known_error": "It failed its check, and can read far too low. For 17 films of silicon nitride, silicon and carbon at room temperature, it gave a median 0.7 of the measured value, and 0.4 to 1.0 for eight in ten. It told them apart no better than one constant does. Hydrogenated silicon came out at a third of the measured value, and a bulk diamond-like carbon at under a tenth. Three carbon films read 0.8 to 1.5 at room temperature, and 0.4 to 0.9 at 100 K.", "cautions": ["Some of these results are doubtful; see the notes after them."], "at_300_k_w_per_m_k": 0.727, "along_x_y_and_z_at_300_k_w_per_m_k": [0.689, 0.71, 0.781], "by_temperature_w_per_m_k": {"100 K": 0.34, "150 K": 0.495, "200 K": 0.6, "250 K": 0.674, "300 K": 0.727, "400 K": 0.795, "500 K": 0.835, "600 K": 0.86}, "notes_on_the_results": {"cautions": ["In this cell, halving or doubling the Gaussian changes the value at 100 K by 11%."]}}, "dielectric_response": {"method": "Perturbation theory in r²SCAN+rVV10 by our DFT code, on a shifted 2×2×2 mesh, with the ions' part from the harmonic modes at Γ. One soft mode can dominate that part in a cell.", "known_error": "These weren't checked against measurements, and defect levels in a quenched cell's gap can inflate them. In 16 cells the electronic constant was a median 7% above that of a method in VASP, and the static one 11%.", "electronic_dielectric_constant": 6.69, "static_dielectric_constant": 9.74, "mean_born_charges_e": {"H": -0.33, "N": -2.75, "Si": 1.97}}, "run_times": ["r²SCAN+rVV10 relaxation, perturbation theory with a field and Allen–Feldman sums in our DFT code (112 atoms): 823 s on 16 vCPUs (AMD EPYC)."]}